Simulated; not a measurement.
{"formula": "RbInS2", "space_group": "C2/c", "property": "an insulator's quasiparticle gap, as photoemission measures it", "method": {"name": "G₀W₀, starting from the crystal as relaxed in r²SCAN+rVV10", "program": "dft", "settings": {"start": "PBE"}, "as_run": ["G₀W₀ from PBE, by the DFT code, on the structure that r²SCAN+rVV10 relaxed in the DFT code, with the screening's full dependence on frequency and without spin–orbit coupling or phonons."], "by_quantity": ["band gap, least direct gap: G₀W₀ from PBE"], "in_general": "One step of many-body perturbation theory corrects a starting functional's band edges for screened exchange and correlation. Excitons, phonons and spin–orbit coupling, which usually lower absorption edges, are left out. Started from r²SCAN it averaged 0.1 eV above 24 simple solids' measured gaps, and started from HSE06 0.3, scattering by 0.2. From r²SCAN, shallow filled d levels left gaps too narrow, by 1.4 eV in CuCl and 0.5 in ZnO, probably partly because our basis is incomplete. The DFT code calculates the quasiparticle levels. Our own scripts extrapolate them in plane waves and k-points, interpolate the corrections onto the crystal's denser bands, and for heavy atoms may estimate spin–orbit coupling from its effect in r²SCAN.", "caveats": ["One step of GW depends on its start. From PBE it usually leaves gaps too narrow, most with shallow filled d levels, or where it more than doubles PBE's gap."]}, "notes": ["G₀W₀ from PBE, by the DFT code, on the structure that r²SCAN+rVV10 relaxed in the DFT code, with the screening's full dependence on frequency and without spin–orbit coupling or phonons."], "caution": "Some of these results are doubtful; see the notes after them.", "values": {"band_gap_by_G₀W₀_from_PBE_in_eV": 3.67, "least_direct_gap_by_G₀W₀_from_PBE_in_eV": 3.67, "excess_of_the_least_direct_gap_over_the_band_gap_by_G₀W₀_from_PBE_in_eV": 0}, "structure": {"cell": {"a": 11.079, "b": 11.079, "c": 15.595, "beta": 100.26}, "sites": [["Rb", "8f", 0.035, 0.1876, 0.3874], ["Rb", "8f", 0.2156, 0.4384, 0.1133], ["In", "8f", 0.1017, 0.1882, 0.6594], ["In", "8f", 0.1469, 0.4367, 0.8408], ["S", "4e", 0, 0.428, 0.25], ["S", "4e", 0, 0.9471, 0.25], ["S", "8f", 0.0467, 0.3129, 0.9391], ["S", "8f", 0.2031, 0.0627, 0.5623], ["S", "8f", 0.2404, 0.1878, 0.2495]], "relaxed_in": "r²SCAN+rVV10", "starting_structure": "a measured one from the Crystallography Open Database"}, "notes_on_the_results": {"notes": ["Band gap by G₀W₀: 3.67 eV, direct, at Γ. Other k-points, in another valley or along a flat band, lie so near an edge in energy that whether the gap is direct is too close to tell. Taken at face value, the valence band is 0.05 eV lower at the zone-boundary point k = (0.5, 0.5, 0) than at Γ. Here k is in the reciprocal axes of the conventional cell.", "In PBE, G₀W₀'s two edge states lie 2.25 eV apart. With bare exact exchange in place of PBE's exchange and correlation they would lie 9.1 eV apart, so screening takes back 5.4 eV. The quasiparticles' weights Z are 0.75 at the top and 0.80 at the bottom.", "Convergence: 9 k-points, with the screening and the empty bands cut off at 100 eV, give an unconverged 3.56 eV. Extrapolating the mesh, from 4 and 9 points, changes that by +0.01 eV. Extrapolating the basis, by runs with harder PAW files and cutoffs of up to 260 eV on a coarser mesh, and by a remainder that is fitted to higher cutoffs in small cells, changes it by +0.09 eV. The numerical error is about ±0.06 eV, mostly from the basis.", "Spin–orbit coupling changes r²SCAN's gap by under 0.02 eV."], "on_the_method": {"caveats": ["The numerical error is about ±0.06 eV, mostly from the basis."], "uncertainty_of_the_calculation": {"band gap": "0.06 eV"}}}, "run_times": {"this_calculation": ["G₀W₀@PBE quasiparticle energies with their ground state, 3 runs (32 atoms): from 3.4 min (1 k-point, 2,469 bands, 105 eV screening cutoff) to 8.7 min (4 k-points, 2,274 bands, 100 eV screening cutoff) on 16 vCPUs, summing to 16 min.", "G₀W₀@PBE quasiparticle energies with their ground state, 3 runs (32 atoms): from 6.2 min (1 k-point, 4,700 bands, 165 eV screening cutoff) to 43 min (1 k-point, 9,133 bands, 260 eV screening cutoff) on 60 vCPUs (AMD EPYC), summing to 64 min.", "r²SCAN+rVV10 single point with band energies (32 atoms, 12 k-points, bands at 3 k-points): 36 s on 16 vCPUs (Intel Xeon).", "r²SCAN single point (32 atoms, 12 k-points): 11 s on 4 vCPUs (AMD EPYC).", "r²SCAN single point (32 atoms, 48 k-points): 54 s on 16 vCPUs (Intel Xeon).", "r²SCAN single point with band energies, 5 runs (32 atoms, 12 k-points): from 7 s (bands at 6 k-points) to 14 s (bands at 8 k-points) on 16 vCPUs, summing to 54 s.", "r²SCAN single point with band energies (32 atoms, 12 k-points, bands at 1 k-point): 15 s on 4 vCPUs (AMD EPYC).", "r²SCAN+SOC single point with band energies (32 atoms, 12 k-points, with a search for the band edges over many further k-points): 58 s on 16 vCPUs (Intel Xeon).", "Together these used 69 vCPU-hours."]}}